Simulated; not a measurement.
{"formula": "La3MgN", "space_group": "Pm-3m", "property": "Bader charges", "method": {"name": "r²SCAN+rVV10, with Bader's analysis of the density", "program": "our DFT code", "known_error": "In our tests on over 100 crystals, our DFT code's and VASP's mean charges of an element differed by 0.01 e in the median, and by about 0.3 e at most, in perchlorates, where our DFT code's match a calculation with all the electrons."}, "notes": ["A Bader charge is not an oxidation state: in a salt it's usually smaller, and in an alloy it also counts how the atoms share the space.", "Our own script averages the atoms' charges, and gives any maximum of the density on a bond between two like atoms of a non-metal or metalloid to those atoms.", "Electrons between the atoms, as in an electride, count as an atom's unless the density has a maximum there."], "structure": {"cell": {"a": 5.162}, "sites": [["La", "3c", 0, 0.5, 0.5], ["Mg", "1a", 0, 0, 0], ["N", "1b", 0.5, 0.5, 0.5]], "relaxed_in": "r²SCAN+rVV10", "starting_structure": "a calculated one from the Alexandria database"}, "values": {"mean_charges_e": {"La": 0.93, "Mg": -0.93, "N": -1.87}, "mean_basin_volumes_Å3": {"La": 29.1, "Mg": 34.6, "N": 15.5}}, "ground_state": {"method": "r²SCAN+rVV10", "program": "our DFT code", "energy_above_hull_meV_per_atom": 0, "magnetic_order": "none"}, "run_times": {"this_property": ["Our DFT code, r²SCAN+rVV10 single point with Bader charges (5 atoms, 686 k-points): 12 s on 4 vCPUs (AMD EPYC)."]}}